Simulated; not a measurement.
{"formula": "Ba3CrO6", "space_group": "Cmc2_1", "property": "refractive index and optical absorption", "method": {"name": "r²SCAN by independent particles, moved to HSE06's gap, without excitons, local fields, phonons or spin–orbit coupling", "program": "dft", "known_error": "In our tests on 54 crystals with direct gaps over 1.2 eV, it missed the refractive index measured below the gap by 3% on average, while Abbe numbers were about a quarter too high, and absorption near the edge was often only half the measured."}, "notes": ["The onsets share the error of HSE06's gap. In our tests on eight compounds of Cr, Fe, Co or Ni without moments, HSE06's gap was always wider than the measured one, by 0.5 to 2.3 eV, about as much as it lay above plain r²SCAN's."], "caution": "Some of these results are doubtful; see the notes after them.", "structure": {"cell": {"a": 10.083, "b": 12.743, "c": 6.285}, "sites": [["Ba", "4a", 0, 0.0964, 0], ["Ba", "8b", 0.206, 0.4017, 0.0157], ["Cr", "4a", 0, 0.3142, 0.5646], ["O", "4a", 0, 0.3038, 0.3037], ["O", "4a", 0, 0.4385, 0.6426], ["O", "8b", 0.1315, 0.2579, 0.6694], ["O", "8b", 0.1624, 0.0046, 0.2599]], "relaxed_in": "r²SCAN", "starting_structure": "a calculated one from the Alexandria database"}, "values": {"refractive_index_at_long_wavelengths": 2.02, "electronic_permittivity": 4.09, "refractive_index_at_589_nm": 2.61, "refractive_index_at_589_nm_by_polarisation": {"along a": 2.63, "along b": 2.36, "along c": 2.81}, "birefringence_at_long_wavelengths": 0.139, "birefringence_at_589_nm": 0.449, "abbe_number": null, "onset_of_direct_absorption_at_1_per_μm_eV": 2.08, "onset_above_band_gap_eV": 0.22, "onset_of_direct_absorption_at_10_per_μm_eV": 2.16, "direct_absorption_at_589_nm_per_μm": 1.9, "efficiency_of_an_ideal_solar_cell_0.5_μm_thick_by_direct_absorption_percent": 20.1}, "ground_state": {"method": "r²SCAN", "program": "dft", "energy_above_hull_meV_per_atom": 18, "magnetic_order": "none"}, "notes_on_the_results": {"notes": ["Every transition is moved up by 0.92 eV, which makes the least direct gap 1.87 eV, as in HSE06. That is also its band gap, to within 0.02 eV.", "The transition across r²SCAN's least direct gap, at Γ, is forbidden or nearly so: its Kane energy 2|p|²/m is under 0.01 eV. No transition at that point up to 3.0 eV higher has a mean Kane energy of 1 eV.", "Some polarisation reaches 1 per μm at 1.99 eV, and at 2.10 eV all of them do, a spread of 0.11 eV. By axis, it is first reached at 2.10 eV along a, 2.10 eV along b and 1.99 eV along c.", "Up to 9 eV, the mean ε₂, smoothed, has 6 peaks, of which the lowest in energy and the most prominent are 2.9 at 2.6 eV, 5.6 at 4.7 eV, 5.7 at 7.6 eV and 6.1 at 8.2 eV.", "Light of 589 nm lies above the direct gap, so the index there is the real part of a complex one, which we haven't tested and which can change fast with the wavelength. The mean index rises by 0.1322 from 656 to 486 nm, for an Abbe number of 12.3, which doesn't count, since the crystal absorbs at or near those wavelengths.", "Sunlight (AM1.5G) offers 17.9 mA/cm² above the band gap of 1.86 eV, of which a film 500 nm thick on a mirror, with no reflection at its front, absorbs 14.0. With only the radiative loss of a perfect absorber with that gap, a film's efficiency would be 20.1%.", "The remaining notes are on the crystal's structure and ground state.", "At its size, the gap in r²SCAN is typically 20 to 40% too narrow, by our tests, and can be under half the real one."]}, "run_times": {"this_property": ["HSE06 single point with band energies (20 atoms, 54 k-points, bands at 6 k-points): 48 s on 32 vCPUs (AMD EPYC).", "r²SCAN single point with independent-particle optics, 2 runs (20 atoms, 90 k-points): 66 s (1 k-point for the optics, 69 empty bands) and 23 min (118 empty bands) on 4 vCPUs (AMD EPYC).", "Together these used 2.0 vCPU-hours."]}}